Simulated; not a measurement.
{"formula": "Zr2Pt3Au3", "space_group": "R32", "property": "optical response and colour of a metal", "method": {"name": "r²SCAN", "program": "dft", "known_error": "In our tests on 21 metals, its reflectance near 633 nm missed the measured one by 4 percentage points in the median, but by 19 to 28 in copper, TiN and AuAl₂, and in an earlier test by 38 in VN."}, "notes": ["The spectrum is that of independent particles, without local fields or spin–orbit coupling. The free electrons' damping isn't calculated, but taken as 0.1 eV. The transitions between bands are smeared by 0.1 eV, and their lifetimes, which would smooth peaks and dips, are left out.", "A reflectance is a flat surface's at normal incidence, and the colour is that of its mirror reflection in daylight. They and ε are means over polarisations. The film is free-standing and has that mean ε, and the sunlight is AM1.5G. The sphere is far smaller than the wavelength, and a value for a range is a mean over photon energy.", "r²SCAN puts the filled d bands of Au too high, so any transitions from them begin too low, in a true metal by some tenths of an eV.", "The lowest plasmon is taken as the first energy at which ε₁ rises through zero with an ε₂ under 2, or under 5 if that zero is sharp. The strongest peak of energy loss can lie far higher. Over 8 eV ε₁ often grazes zero, so the plasmon can be many eV wide, and another zero could have counted. Its energy hasn't been tested against measurement."], "structure": {"cell": {"a": 7.702, "c": 8.255}, "sites": [["Zr", "6c", 0, 0, 0.2205], ["Pt", "9d", 0.2941, 0, 0], ["Au", "9e", 0.7476, 0, 0.5]], "relaxed_in": "r²SCAN", "starting_structure": "a calculated one from the Alexandria database"}, "values": {"unscreened_plasma_energy_of_free_electrons_eV": 3.36, "least_unscreened_plasma_energy_over_polarisations_eV": 3.15, "polarisation_of_plasmon_and_onset": "none, as they are those of the mean ε", "lowest_plasmon_eV": 11.47, "interband_onset_eV": null, "reflectance_percent": {"450 nm": 48, "550 nm": 51, "633 nm": 52, "650 nm": 52}, "permittivity_at_633_nm": {"ε1": 8.6, "ε2": 23}, "interband_ε2": {"0.5 eV": 43, "0.75 eV": 42, "1 eV": 25, "1.25 eV": 21, "1.5 eV": 19, "2 eV": 23, "3 eV": 18, "5 eV": 13}, "colour_CIELAB": {"L*": 77, "a*": 0, "b*": 3, "C*": 3}, "sunlight_absorbed_by_an_opaque_piece_percent": 47, "daylight_through_a_10_nm_film_percent": 21, "width_of_hyperbolic_range_eV": 0.0, "absorption_of_a_small_sphere_in_water_um2_per_um3": {"400 to 700 nm": 11, "700 to 1350 nm": 4.8}, "mean_interband_ε2_from_800_to_2500_nm": 29}, "ground_state": {"method": "r²SCAN", "program": "dft", "energy_above_hull_meV_per_atom": 60, "magnetic_order": "none"}, "notes_on_the_results": {"notes": ["The free electrons' plasma energy is 3.36 eV (3.5 across c and 3.2 along c). The mean ε₁ first rises through zero at 0.52 eV, but with an ε₂ of 51 that is too damped to count as a plasmon. The lowest zero that is sharp, or has little loss, is the plasmon at 11.47 eV.", "Up to 8 eV, the mean ε₂ of the transitions between bands has a local peak of 24 at 1.8 eV. It is already over 1 at 0.3 eV, the lowest energy that is looked at, so no onset is given. A clear window, in which it stays under 1 just above the plasmon, is looked for only where the plasmon lies under 5 eV.", "At 633 nm, depending on the polarisation, it reflects 53% across c and 50% along c, a contrast of 3 points.", "Between 0.5 and 5 eV, a small sphere of it in water absorbs with its most prominent peak at 1.32 eV, where its cross-section for each volume is 5.6 μm² per μm³ and ε is 6.9 + 19i for the polarisation that absorbs most. By 5 eV that cross-section has risen further, to 40. The sphere's plasmon needs ε₁ near −3.5 and a small ε₂.", "From 3.32 eV to 4.50 eV, ε₁ is negative for one polarisation and positive for another, and that is the widest of several such stretches. But to count as hyperbolic it has to be larger in size than ε₂ in both, and no such range is 0.05 eV wide. Within that stretch it comes nearest at 3.84 eV, where ε is 2.6 + 15i across c and −3.1 + 16i along c."]}, "run_times": {"this_property": ["r²SCAN single point with independent-particle optics (8 atoms, 432 k-points, 135 bands, k·p interpolation between the k-points): 1.8 min on 4 vCPUs (AMD EPYC)."]}}